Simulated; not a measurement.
{"fragment": "cyclo[CH2CH2CH2CH2CH2]", "formula": "C5H10", "face": "Mo(110)", "about": "Part of a network of reactions for the thermal atomic layer deposition of Mo on itself. The slab was cut from the crystal at rev-vdW-DF2's lattice (a = 3.149 Å), and is 6.7 Å thick, with its lowest 50% of atoms held. In rev-vdW-DF2's tests of this slab with Cl, CO and an adatom, a finer k-mesh than the energies' moved an energy of adsorption by up to 0.03 eV (1.5%), a wider cell (where the site was the same) by 0.02 eV (0.8%), and more held layers by 0.02 eV (0.9%), where the percentages are of those energies' mean size. ", "method": "Plane-wave PAW DFT. rev-vdW-DF2 made the structures and vibrations, from starts that learned potentials proposed, and r²SCAN+rVV10, optB88-vdW and RPBE are single points on those structures. optB88-vdW is close kin to rev-vdW-DF2, so their agreement shows little, and RPBE has no dispersion, so it binds large fragments too weakly. A star marks what is adsorbed. Each fragment is alone in its cell on a clean face, where a film that grows is crowded and rough. Energies are electronic, with no zero-point energy unless they say so. The slab is Mo64, with its lowest 32 atoms held, in a cell of 1.12 nm² by 25 Å, with a dipole correction. Its k-mesh is 2×2 shifted for structures and 3×3 for energies, which are extrapolated from a Gaussian smearing of 0.2 eV. Each energy had a search for lower electronic states. rev-vdW-DF2's also tested for a magnet, and the other methods have spin only where it found one. Free molecules and solids were relaxed in rev-vdW-DF2 too, in cells and meshes of their own, and each method has one cutoff for them and the slab. Atoms count as bonded within 1.22 times the sum of their covalent radii plus 0.1 Å, and hollows of different stacking aren't told apart. Wavenumbers are with the slab held still, so by the reduced mass the stretch of a bond to one of its atoms is too low, by up to about half where that atom is much the lighter.", "search": "The learned potential PET-MAD relaxed 64 starts, which were made by docking it at random sites. It then tried 32 changes to the lowest. Another learned potential relaxed 96 more starts. DFT relaxed 5 of the proposed structures.", "known_errors": ["Against 9 binding energies of H, O and small molecules on Ru, Rh and Ir, derived from measurements, the mean absolute error was 0.33 eV (29% of the mean size) in rev-vdW-DF2, 0.49 (43%) in r²SCAN+rVV10, 0.33 (29%) in optB88-vdW and 0.29 (25%) in RPBE. In rev-vdW-DF2, all of them were too strong. RPBE's error is mostly that of NH₃ and two alkanes, which it binds too weakly or not at all. In rev-vdW-DF2, 7 differences between them of over 0.2 eV (0.61 on average) were 25% off, and 100% had the right sign. So rev-vdW-DF2 missed our pass mark (0.2 eV and 25%, with differences under 50% off and 85% right in sign). Trends between faces are barely tested. No measured case had a halogen, a precursor or a large ligand, or was on Mo or a compound.", "A random 75 early fragments were searched again, about three times as hard and from another seed. In rev-vdW-DF2 that found a state over 0.1 eV lower (3% of a mean formation energy) in 6 of them, by at most 0.8 eV. The larger ones among them had had about 50 to 65 starts on PET-MAD, where later ones have 112."], "adsorption_energy_eV": {"reaction": "cyclo[CH2CH2CH2CH2CH2](g) → cyclo[CH2CH2CH2CH2CH2]*", "rev-vdW-DF2": -0.56, "r²SCAN+rVV10": -0.66, "optB88-vdW": -0.63, "RPBE": 0.31, "range": "0.97 eV, 180% of their mean size (0.10 eV without RPBE)", "signs": "differ, but only by RPBE's"}, "formation_energy_eV": {"reaction": "5 CH4(g) → cyclo[CH2CH2CH2CH2CH2]* + 5 H2(g)", "rev-vdW-DF2": 2.89, "r²SCAN+rVV10": 3.26, "optB88-vdW": 2.84, "RPBE": 4.41, "range": "1.57 eV, 47% of their mean size (0.42 eV without RPBE)", "signs": "agree"}, "desorption": {"about": "Whole, by detailed balance with an ideal gas, assuming that every collision sticks with no barrier, on 15 sites a nm². It may react sooner. The adsorbate's atoms vibrate harmonically on a rigid slab, with imaginary modes and those under 50 cm⁻¹ raised to that, which understates the entropy of what is loosely bound.", "°C": [200, 300, 400], "rev-vdW-DF2_zero_point_change_on_adsorbing_eV": -0.06, "free_energy_of_adsorption_at_10_Pa_eV": {"rev-vdW-DF2": [0.57, 0.81, 1.04], "r²SCAN+rVV10": [0.47, 0.71, 0.94], "optB88-vdW": [0.5, 0.74, 0.97]}, "log10_rate_constant_per_s": {"rev-vdW-DF2": [10.1, 11.1, 11.7], "r²SCAN+rVV10": [9.0, 10.2, 11.0], "optB88-vdW": [9.3, 10.4, 11.2], "range": [1.1, 0.9, 0.7]}, "unbound_at_this_structure_or_too_weakly_bound_for_a_rate_in": ["RPBE"]}, "in_rev-vdW-DF2": {"bonded": "no bond to the slab", "bonds_to_the_slab_Å": "none, and the nearest contact is 2.31 Å", "own_bonds_Å": {"C1–C4": 1.53, "C4–C7": 1.53, "C7–C10": 1.54, "C1–C13": 1.53, "C10–C13": 1.55}, "bader_charge_e": -0.07, "bader_charges_e": {"C1": 0.04, "C4": 0.04, "C7": 0.03, "C10": 0.03, "C13": 0.03}, "work_function_eV": {"clean": 4.84, "with_it": 4.21}, "largest_move_of_a_slab_atom_Å": 0.02, "wavenumbers_cm-1": "36 46 66 82 88 105 126 265 521 597 702 779 828 873 884 894 906 937 1015 1027 1122 1141 1153 1167 1194 1228 1236 1264 1289 1298 1368 1381 1398 1420 1436 2676 2696 2733 2906 2930 2956 2975 2982 2992 2998", "poses_and_their_eV_above_it_on_the_structures_mesh": [["no bond to the slab", 0.0], ["C to 1 Mo", 0.12]], "structure_Å": "C1 0.00 0.00 3.42; H2 -0.07 -1.00 3.87; H3 -0.15 -0.17 2.32; C4 -1.04 1.01 3.90; H5 -2.06 0.80 3.52; H6 -1.09 0.99 5.00; C7 -0.49 2.35 3.41; H8 -0.85 2.53 2.37; H9 -0.85 3.21 3.99; C10 1.05 2.20 3.42; H11 1.53 2.84 4.17; H12 1.47 2.55 2.44; C13 1.34 0.70 3.65; H14 1.67 0.53 4.69; H15 2.14 0.32 2.99"}, "run_times": ["a search for a fragment's poses with the learned potential PET-MAD (79 atoms): 219 s on 16 vCPUs (AMD EPYC).", "relaxations with a learned potential, and not DFT (79 atoms): 16 s on one shared H100.", "rev-vdW-DF2 relaxation of a slab, 6 runs (64 to 79 atoms): 29 to 229 s each on 16 vCPUs (AMD EPYC).", "rev-vdW-DF2 single point on a slab, with a search for lower electronic states, 3 runs (64 to 79 atoms): 20 to 281 s each on 16 vCPUs (AMD EPYC).", "r²SCAN+rVV10 single point on a slab, with a search for lower electronic states, 2 runs (64 to 79 atoms): 151 to 166 s each on 16 vCPUs (AMD EPYC).", "optB88-vdW single point on a slab, with a search for lower electronic states, 2 runs (64 to 79 atoms): 41 to 52 s each on 16 vCPUs (AMD EPYC).", "RPBE single point on a slab, with a search for lower electronic states, 2 runs (64 to 79 atoms): 37 to 45 s each on 16 vCPUs (AMD EPYC).", "rev-vdW-DF2 force constants of an adsorbate by finite differences in the DFT code, 3 runs (79 atoms): 399 to 453 s each on 16 vCPUs (AMD EPYC)."]}